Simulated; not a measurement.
{"formula": "Zr6CrIn2", "space_group": "P-62m", "property": "Bader charges", "method": {"name": "r²SCAN, with Bader's analysis of the density", "program": "our DFT code", "known_error": "In our tests on over 100 crystals, our DFT code's and VASP's mean charges of an element differed by 0.01 e in the median, and by about 0.3 e at most, in perchlorates, where our DFT code's match a calculation with all the electrons."}, "notes": ["Sites are numbered by element in the order of the structure's list, and are given only where an element's atoms differ by 0.05 e or more.", "A Bader charge is not an oxidation state: in a salt it's usually smaller, and in an alloy it also counts how the atoms share the space.", "Our own script averages the atoms' charges, and gives any maximum of the density on a bond between two like atoms of a non-metal or metalloid to those atoms.", "Electrons between the atoms, as in an electride, count as an atom's unless the density has a maximum there.", "The remaining notes are on the crystal's structure and ground state.", "r²SCAN puts the magnetic metals Cr, Fe and Co too low in energy beside many of their compounds, so one that has been made can seem unstable, most of all where that element is among its competing phases.", "r²SCAN can give a metal moments that are too large, or that the real one lacks, and can choose the wrong order."], "structure": {"cell": {"a": 8.167, "c": 3.475}, "sites": [["Zr", "3f", 0.3798, 0, 0], ["Zr", "3g", 0.7442, 0, 0.5], ["Cr", "1a", 0, 0, 0], ["In", "2d", "1/3", "2/3", 0.5]], "relaxed_in": "r²SCAN", "starting_structure": "a calculated one from the Alexandria database"}, "values": {"mean_charges_e": {"Zr": 0.81, "Cr": -1.73, "In": -1.57}, "charges_of_unlike_sites_e": {"Zr1": 0.86, "Zr2": 0.77}, "mean_basin_volumes_Å3": {"Zr": 19.6, "Cr": 23.1, "In": 29.9}}, "ground_state": {"method": "r²SCAN", "program": "our DFT code", "energy_above_hull_meV_per_atom": 84, "magnetic_order": "antiferromagnetic"}, "run_times": {"this_property": ["Our DFT code, r²SCAN single point with Bader charges (18 atoms, 240 k-points, spin-polarised): 2.0 min on 16 vCPUs (Intel Xeon)."]}}